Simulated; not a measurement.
{"formula": "Lu(SeO3)F", "space_group": "P2_1/m", "property": "point defect", "of": {"defect": "interstitial F"}, "method": {"name": "r²SCAN supercell at one k-point, searched from several starting structures in PBEsol, relaxed in VASP, given its energies by single points in our DFT code, corrected for its size, and set against HSE06's band edges", "program": "VASP 6.6.1 for the supercells' structures, with our DFT code for their energies, our DFT code for the band edges and the permittivity, and pydefect 0.10.1 for the correction", "known_error": "This sort of defect wasn't checked systematically, but donors' levels deeper than 0.1 eV were 0.4 eV from measured ones on average, and anion vacancies' 0.6 eV, and localised holes were up to 0.8 eV too deep; formation energies were 0.5 eV off for Schottky and Frenkel pairs, nearly all in halides, and a like calculation of neutral oxygen vacancies was 0.8 eV off. All those tests but the oxygen vacancies' had VASP's energies for the supercells, and not our DFT code's. The cells weren't relaxed again in our DFT code, which would usually change the energies only slightly."}, "notes": ["Charges from +1 to −1 were calculated, in a supercell of 48 atoms whose images lie 9.5 Å apart. There, at one mean-value k-point, away from Γ, VASP relaxed nine defect structures with PBEsol, and then, with r²SCAN, the best at each charge that the defect held. A relaxation stops, often at its first step in the second functional, once it is predicted to gain under 4 meV more in the first or 8 meV in the second, and that gain is counted. One that runs out of steps may have up to 50 meV left. The size correction (after Kumagai and Oba) uses a static permittivity of 4.9 to 10.1 by axis.", "The remaining notes are on the crystal's structure and ground state.", "The gap in r²SCAN is typically 20 to 30% too narrow, by our tests."], "caution": "Some of these results are doubtful; see the notes after them.", "values": {"host_band_gap_eV": 5.41, "stable_charges": [1, 0, -1], "transition_levels": [{"charges": "+1/0", "above_valence_band_eV": null, "below_conduction_band_eV": null}, {"charges": "0/-1", "above_valence_band_eV": 1.37, "below_conduction_band_eV": 4.04, "kind": "hole localised at the defect"}], "formation_energy_with_fermi_level_at_valence_band_top_eV": {"+1": null, "0": 1.5, "-1": 2.87}, "formation_energy_with_fermi_level_in_mid_gap_eV": 0.16, "growth_for_these_energies": {"favours_the_defect": "most", "chemical_potentials_from_elements_at_0_K_eV": {"F": -2.81}, "in_equilibrium_with": ["O₂ gas at 1000 K and 1 bar", "elemental Se", "solid LuF₃ (structure by analogy)", "solid Lu₃(SeO₃)₄F"]}, "opposite_growth": {"chemical_potentials_from_elements_at_0_K_eV": {"F": -3.2}, "in_equilibrium_with": ["elemental Se", "solid LuF₃ (structure by analogy)", "solid Lu₃(SeO₃)₄F", "solid Lu₃O₂F₅ from the Materials Project"], "adds_to_formation_energy_eV": 0.39}, "unpaired_electrons": {"+1": 0, "0": 1, "-1": 0}}, "structure": {"cell": {"a": 4.304, "b": 6.89, "c": 6.485, "beta": 95.08}, "sites": [["Lu", "2e", 0.0382, 0.25, 0.129], ["Se", "2e", 0.8181, 0.25, 0.6472], ["O", "2e", 0.0809, 0.25, 0.4732], ["O", "4f", 0.0499, 0.5725, 0.1796], ["F", "2e", 0.5372, 0.25, 0.1368]], "relaxed_in": "r²SCAN", "starting_structure": "a calculated one from the Materials Project"}, "ground_state": {"method": "r²SCAN", "program": "our DFT code", "energy_above_hull_meV_per_atom": 2, "magnetic_order": "none"}, "notes_on_the_results": {"notes": ["Aligned by the mean electrostatic potential, HSE06's valence-band top lies 0.61 eV below r²SCAN's, and its conduction-band bottom 0.48 eV above r²SCAN's, whose gap is 4.32 eV with the supercell's settings. Unless it is said below, a deep level stays put while those edges move, so its depth changes by that edge's shift.", "The formation energies and levels are from single points in our DFT code with r²SCAN, at the same k-point, on the structures that VASP relaxed: the perfect cell's and the defect's at charges of +1, 0 and −1, and also as the trapped hole distorts it. The elements' energies are our DFT code's too, as the chemical potentials are. The structures, the spins, the orbitals that decide which states count and the relaxation that follows a capture are VASP's. So are r²SCAN's own gap and band edges above, and the energy by which the perfect crystal traps a carrier, which therefore compares only roughly with the energies here.", "The level (+1/0) isn't settled, since if the localised hole comes out too deep, it comes out too near the valence band. At the level (0/−1) the hole is localised on and around one Se (one with 3 O neighbours). Its energy is taken from the orbital that it empties, in the distorted cell with that orbital filled, since r²SCAN would spread it out, and moves with the valence-band top from r²SCAN to HSE06. In our tests holes that spread this far over their neighbours came out 0.2 to 0.3 eV too deep in a cell of the usual size.", "At a charge of −1, it has 2 Lu at 2.24 Å, 1 F at 2.37 Å and 1 O at 2.69 Å, and one F atom has moved 1.2 Å away from it. At a charge of +1, it has 2 Lu at 2.21 to 2.34 Å, 2 O at 2.57 Å and 1 Se at 2.62 Å, and one O atom has moved 1.7 Å away from it. At a charge of 0 the defect has the localised hole. 29% of its orbital is on one Se, with 34% in all on two O and 23% on one F nearby. The Se's 3 bonds to O, of 1.67 to 1.73 Å, change by between −0.04 and +0.02 Å. At one F, the angle between its two bonds closes from 117° to 78°. A bond forms between one F and one Se, which close from 2.73 to 1.89 Å.", "These energies put the crystal 2 meV per atom above its competing phases of other formulas, which is within the functional's error, so it is taken as level with them, which narrows the chemical potentials' range or fixes them. From its element at 0 K, whatever else that would form, it costs 2.81 eV less.", "The following capture's numbers are only for information, and aren't settled, since the carrier is loosely trapped, and in GaN such a one's emission came out 0.8 eV too low. At a charge of 0 the defect can capture an electron from the conduction-band bottom, which frees 4.04 eV. The atoms then move, by 9.8 amu^½ Å in mass-weighted distance, and give 2.28 eV to phonons, so the emission peaks at 1.76 eV. Of that relaxation, 0.45 eV is the correction for the cell's size, mostly for the ions' polarisation beyond it. The motion and its forces are only those within the cell. By the forces that set off that motion, the phonons' mean energy is 50 meV, and so the Huang–Rhys factor is 45. That makes the band 0.80 eV wide at half its height in the cold, and 0.92 eV at 300 K. The two states' parabolas cross 0.34 eV up, which is the classical barrier to capture without light. Any error in HSE06's gap passes into these energies.", "By this method a hole also traps itself in the perfect crystal, by 0.58 eV, so no more than the rest of its depth binds it to the defect.", "F₂ and O₂ are taken as no richer than at 1000 K and 1 bar, and all else is at 0 K. With the Fermi level less than 2.54 eV below the conduction-band bottom its energy is below zero, so it would form until it had pushed the Fermi level back.", "The charge 0 is stable by only 0.26 eV, which is within this method's error, so it may not be stable at all. Only its likeliest places were calculated, so a lower one may have been missed. Only the nearest neighbours are listed, so longer bonds may be left out. HSE06 often makes so wide a gap too narrow, by a few tenths of an eV or, in the widest, by over 2 eV, so levels may lie further from one edge or both than is given, and one just inside the true gap may be missed. The edges' error also passes into the formation energies of charged states, and of those with a shallow or localised carrier.", "Another form of this crystal is 1 meV per atom lower, so this one may be unstable to a distortion that this supercell can't hold.", "At one or more charges, the potentials at the distant atoms, on which the correction for the supercell's size is aligned, disagree among themselves. So that correction is unusually uncertain there, and the values that it's likeliest to spoil aren't given."]}, "run_times": {"this_property": ["Our DFT code, r²SCAN single point (12 atoms, 48 k-points): 7 s on 4 vCPUs (AMD EPYC).", "Our DFT code, HSE06 single point with band energies (12 atoms, 36 k-points, bands at 2 k-points): 46 s on 16 vCPUs (Intel Xeon).", "Our DFT code, r²SCAN single point with band energies (12 atoms, 112 k-points, bands at 4 k-points): 7 s on 4 vCPUs (AMD EPYC).", "Our DFT code, r²SCAN DFPT Γ-point phonons, permittivity and Born charges with their ground state (12 atoms, 48 k-points, further k-points of its own for the field's response): 30 s on 16 vCPUs (AMD EPYC).", "pydefect, finite-size charge corrections, 19 runs: 2 to 4 s each on 4 vCPUs (AMD EPYC), summing to 48 s.", "Our DFT code, r²SCAN single point, 5 runs (1 k-point): from 12 s (48 atoms) to 31 s (49 atoms, spin-polarised) on 4 vCPUs (Intel Xeon), summing to 95 s.", "Our DFT code, r²SCAN single point with band energies (12 atoms, 112 k-points, bands at 14 k-points): 13 s on 4 vCPUs (Intel Xeon).", "Its runs, timed or not, include those on the perfect crystal, and any on an element, but not those behind its hull of competing phases."]}}